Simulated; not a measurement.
{"material": "amorphous As₂₇Sb₅Se₃₅.₄S₃₂.₆", "family": "chalcogenide glasses", "design": {"Ge": 0, "As": 27, "Sb": 5, "Si": 0, "Ga": 0, "chalcogens": {"Se": 52, "S": 48}}, "nominal_atomic_percent": {"As": 27, "Sb": 5, "Se": 35.36, "S": 32.64}, "method": "One small cell of this glass, which a learned potential quenched from the melt. r²SCAN-D3 in the DFT code relaxed the atoms without spin, in a cell whose volume the potential had set, and HSE06 was run on the result. A gap lies between a cell's highest filled and lowest empty levels at Γ. The gap without tail states leaves about four orbitals per hundred atoms out of each band. The formation energy is from the elements' crystals, with no correction. The quench is many orders of magnitude faster than any real melt's, and the glass has no hydrogen or pores, so a deposited film may be denser or lighter. This composition may crystallise or unmix when it is really melted. In tests r²SCAN-D3 lowered the potential's resting cells by 20 to 75 meV/atom, so the potential's structures are approximate. No glass with Sb and without Ge was compared with measurements. In such selenides this potential has given Sb four Se at 2.72 Å, where measured Ge–Ga–Sb–Se glasses have three at 2.58 Å, so this network may be its artefact.", "check_against_measurements": "None of these values has been checked against measurements.", "atoms_in_the_cell": {"As": 22, "S": 27, "Sb": 4, "Se": 29}, "shows_crystalline_order": false, "formation_energy_ev_per_atom": -0.022, "r2scan_gap_ev": 0.58, "r2scan_gap_without_tail_states_ev": 1.713, "hse06_gap_ev": 1.105, "hse06_gap_without_tail_states_ev": 2.276, "relaxation": {"converged": true, "steps": 36, "energy_change_ev": -2.672, "largest_force_left_ev_per_angstrom": 0.063}, "structure_from_the_learned_potential": {"cubic_cell_side_angstrom": 13.325, "positions_angstrom": {"As": [[5.522, 8.294, 10.308], [5.447, 2.038, 1.177], [5.704, 10.831, 7.352], [9.153, 10.081, 0.487], [4.909, 12.741, 3.64], [3.684, 11.066, 12.089], [11.842, 11.206, 10.082], [10.063, 13.287, 12.569], [7.513, 6.752, 7.598], [2.554, 3.151, 7.961], [10.08, 8.683, 3.504], [1.883, 5.962, 0.476], [1.959, 8.674, 10.325], [12.398, 4.565, 0.53], [9.139, 4.023, 4.584], [2.264, 0.652, 12.768], [8.455, 6.75, 0.791], [4.371, 0.257, 8.413], [9.289, 4.364, 11.551], [11.905, 8.089, 8.354], [2.716, 7.122, 3.531], [0.415, 3.114, 11.007]], "S": [[5.126, 11.15, 2.056], [7.329, 8.741, 0.803], [7.365, 8.589, 8.878], [9.431, 10.709, 2.665], [6.475, 12.772, 8.3], [10.639, 0.504, 5.441], [4.456, 7.353, 2.12], [5.749, 10.424, 10.819], [1.834, 11.914, 0.16], [2.478, 4.684, 6.278], [6.758, 5.143, 9.045], [11.529, 11.548, 12.296], [11.556, 8.985, 10.42], [0.26, 9.4, 7.562], [1.22, 12.301, 4.391], [3.319, 4.575, 9.634], [4.235, 3.294, 10.96], [12.613, 2.201, 7.847], [4.722, 4.166, 1.137], [12.212, 2.651, 12.599], [7.548, 3.386, 12.604], [0.102, 5.988, 12.373], [12.141, 3.511, 9.366], [12.646, 5.025, 4.873], [1.067, 7.458, 1.991], [6.813, 2.36, 2.992], [10.046, 4.031, 2.474]], "Sb": [[12.413, 1.674, 4.147], [5.424, 9.232, 3.592], [12.042, 10.607, 6.039], [5.65, 4.929, 12.296]], "Se": [[10.469, 1.924, 7.107], [13.095, 12.861, 2.827], [2.985, 9.334, 4.52], [9.634, 11.799, 9.243], [5.364, 6.865, 6.466], [7.063, 10.813, 5.43], [10.534, 1.944, 2.132], [3.173, 8.273, 12.334], [7.211, 0.272, 3.517], [9.579, 0.59, 10.267], [0.553, 5.687, 6.624], [8.025, 12.088, 13.03], [12.402, 9.05, 3.979], [10.669, 5.572, 5.687], [4.428, 0.091, 11.878], [2.147, 11.077, 10.209], [0.956, 0.59, 5.901], [3.696, 8.278, 8.672], [8.581, 3.913, 9.234], [10.135, 9.226, 7.167], [10.674, 7.517, 1.464], [8.819, 6.72, 11.717], [0.995, 0.791, 10.66], [3.63, 11.975, 6.726], [1.1, 3.927, 1.641], [3.618, 1.131, 2.477], [5.745, 4.987, 5.077], [4.636, 2.281, 7.12], [7.609, 5.748, 3.882]]}}, "structure_relaxed_by_dft": {"cubic_cell_side_angstrom": 13.325, "positions_angstrom": {"As": [[5.378, 8.403, 10.617], [5.287, 1.881, 1.425], [6.304, 10.943, 6.996], [9.361, 10.342, 0.199], [4.573, 12.317, 3.427], [3.252, 11.12, 11.76], [11.802, 11.514, 10.365], [9.918, 0.369, 12.646], [7.828, 6.835, 8.436], [2.486, 2.859, 7.889], [9.956, 8.769, 3.357], [1.706, 5.797, 0.451], [1.867, 8.683, 9.988], [11.963, 4.686, 0.195], [9.151, 4.1, 4.541], [2.045, 0.66, 12.764], [8.651, 6.886, 0.552], [4.477, 13.28, 8.414], [8.809, 3.92, 11.781], [11.916, 8.28, 8.747], [3.479, 6.782, 3.14], [0.557, 3.288, 11.09]], "S": [[5.235, 11.11, 1.624], [7.562, 8.845, 0.121], [7.333, 8.8, 9.464], [9.421, 10.804, 2.427], [6.682, 12.917, 8.049], [10.927, 0.384, 6.403], [4.976, 7.297, 1.487], [5.394, 10.618, 10.983], [1.606, 11.827, 13.229], [2.514, 4.216, 6.024], [6.433, 5.31, 9.409], [11.607, 12.221, 12.596], [11.69, 9.288, 10.785], [0.004, 9.665, 7.606], [0.831, 11.641, 4.942], [3.188, 4.34, 9.523], [4.302, 3.064, 10.749], [12.742, 2.433, 7.857], [4.039, 3.759, 1.121], [11.8, 3.055, 11.95], [7.06, 3.952, 13.163], [13.221, 6.314, 12.498], [13.189, 4.056, 8.971], [12.724, 5.334, 4.442], [1.505, 7.353, 2.073], [6.209, 2.367, 3.424], [10.121, 3.555, 2.571]], "Sb": [[12.173, 1.414, 4.498], [6.012, 9.108, 2.858], [11.59, 10.593, 6.096], [4.894, 4.855, 12.409]], "Se": [[10.549, 2.407, 7.199], [13.191, 12.671, 3.248], [3.845, 8.801, 4.391], [9.539, 11.848, 9.594], [6.35, 7.445, 6.598], [7.736, 10.9, 5.272], [10.234, 1.353, 2.799], [2.637, 8.724, 12.256], [6.684, 0.266, 3.909], [9.741, 0.748, 10.24], [0.983, 5.821, 5.926], [8.012, 12.263, 13.033], [12.228, 9.021, 4.14], [10.74, 5.862, 5.282], [4.21, 0.037, 11.943], [1.897, 11.103, 9.792], [2.107, 13.204, 5.921], [3.841, 8.083, 8.758], [7.861, 3.657, 9.572], [9.994, 9.031, 7.508], [10.793, 7.699, 1.356], [9.486, 6.263, 11.673], [0.955, 0.999, 10.532], [3.773, 11.6, 6.676], [0.622, 3.808, 1.301], [3.362, 0.765, 2.445], [6.054, 5.482, 5.399], [4.593, 1.961, 7.086], [7.549, 5.624, 3.588]]}}, "run_times": ["a learned potential's quench at 0.5 K/ps in LAMMPS, 4 melts to a run, 4 runs (399 to 401 atoms): 5,287 to 5,487 s each on 4 vCPUs (AMD EPYC).", "a learned potential's quench of 6 small cells in LAMMPS (80 atoms): 300 s on 4 vCPUs (AMD EPYC).", "r²SCAN-D3 relaxation, 6 runs (80 to 82 atoms): 97 to 842 s each on 16 vCPUs (AMD EPYC, Intel Xeon).", "r²SCAN-D3 single point, 6 runs (80 to 82 atoms): 7 to 30 s each on 16 vCPUs (AMD EPYC, Intel Xeon).", "HSE06 single point, 6 runs (80 to 82 atoms): 26 to 58 s each on 16 vCPUs (AMD EPYC, Intel Xeon)."]}